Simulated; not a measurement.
{"formula": "Ca3Ag8Sn", "space_group": "R3m", "property": "Mössbauer parameters", "of": {"nucleus": "119Sn"}, "method": {"name": "r²SCAN", "program": "dft", "known_error": "In our tests its isomer shifts missed 27 measured ones by 0.12 mm/s on average, and its splittings were typically a quarter off, and too large for tin(II)."}, "notes": ["The parameters are for atoms at rest. Velocities are for the γ ray of 23.87 keV. The splitting has the sign of eQVzz, for the excited level's tabulated quadrupole moment Q of −132 mb (Stone, IAEA, INDC(NDS)-0833, 2021).", "The isomer shift is against CaSnO₃ or SnO₂, from the density at the nucleus by a straight line that is fitted to the measured shifts of 27 sites. How well it ranks similar crystals hasn't been tested.", "Spin–orbit coupling is left out, which can move the gradients at and beside Sn. In our tests it moved some heavy elements' by next to nothing, and Bi's in Bi₂Se₃ by over half."], "values": {"sites": {"Sn": {"isomer_shift_mm_per_s": 2.24, "quadrupole_splitting_mm_per_s": -0.02, "Vzz_1e21_V_per_m2": 0.22, "asymmetry": 0, "Vzz_axis": "along c (towards a neighbouring Ca)"}}}, "structure": {"cell": {"a": 5.61, "c": 28.156}, "sites": [["Ca", "3a", 0, 0, 0], ["Ca", "3a", 0, 0, 0.1288], ["Ca", "3a", 0, 0, 0.5156], ["Ag", "3a", 0, 0, 0.319], ["Ag", "3a", 0, 0, 0.8188], ["Ag", "9b", 0.1662, 0.8338, 0.4028], ["Ag", "9b", 0.1679, 0.8321, 0.9012], ["Sn", "3a", 0, 0, 0.6356]], "relaxed_in": "r²SCAN", "starting_structure": "a calculated one from the Alexandria database"}, "ground_state": {"method": "r²SCAN", "program": "dft", "energy_above_hull_meV_per_atom": 66, "magnetic_order": "none"}, "notes_on_the_results": {"notes": ["By Löwdin's projections, Sn's valence shell holds 1.65 s and 3.37 p electrons, of which the p orbital along the axis of Vzz holds 1.13 electrons, and the two across it 1.12 each on average. These counts move charge from anions to cations, so they compare only between sites with like neighbours, and to about 0.03 electron. In our tests an imbalance of under 0.2 electron followed the gradient poorly. In a few test crystals an s electron was worth about +3.6 mm/s of shift, and a p electron −0.4."]}, "run_times": {"this_property": ["r²SCAN single point with electric field gradients (12 atoms, 864 k-points): 16 s on 16 vCPUs (AMD EPYC).", "r²SCAN single point with electric field gradients (12 atoms, 392 k-points): 47 s on 4 vCPUs (Intel Xeon).", "r²SCAN single point (12 atoms, 392 k-points): 47 s on 4 vCPUs (AMD EPYC).", "Together these used 11 vCPU-minutes."]}}